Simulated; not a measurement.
{"formula": "Ag3AsS3", "space_group": "R3c", "property": "vacancy", "of": {"defect": "S vacancy", "charge": 0}, "method": {"name": "r²SCAN supercell, relaxed in a fixed cell", "program": "dft", "known_error": "In 25 pure metals the vacancy's energy was 0.3 eV from the measured one on average and up to 1.1 eV off, and five vacancies other than O's in compounds with a gap were 0.2 to 1.1 eV too low; no alloy or metallic compound was checked, and of magnetic compounds only two oxides, whose O vacancies were 0.3 and 0.9 eV too high."}, "notes": ["Only the neutral defect was calculated, though in a crystal with a gap a charged one may cost less.", "The remaining notes are on the crystal's structure and ground state.", "r²SCAN puts Cu's and Ag's filled d levels too high, so such a compound's gap is typically 0.6 to 1.1 eV too narrow, and can close."], "structure": {"cell": {"a": 10.733, "c": 9.138}, "sites": [["Ag", "18b", 0.0374, 0.4135, 0], ["As", "6a", 0, 0, 0.1167], ["S", "18b", 0.2155, 0.0996, 0.9971]], "relaxed_in": "r²SCAN", "starting_structure": "a measured one from the Crystallography Open Database"}, "values": {"formation_energy_with_its_atom_put_in_its_element_eV": null, "element_as": null, "change_of_net_moment_muB": null}, "ground_state": {"method": "r²SCAN", "program": "dft", "energy_above_hull_meV_per_atom": 0, "magnetic_order": "none"}, "notes_on_the_results": {"notes": ["Its energy isn't settled. Of the 45 atoms over 5.0 Å away, it moves 1 by more than the 0.5 Å that is allowed. The largest such move is Ag's 0.91 Å, so the supercell may be too small for it, or the crystal unstable. In a supercell of 70 atoms that repeats every 10.7 Å, the calculation gave 1.36 eV for the vacancy, against orthorhombic S₈ (space group Fddd). The vacancy is set against the supercell relaxed without it, which lies 0.02 eV above the undistorted crystal. A lone vacancy's energy in this crystal may be very different, so nothing here counts as a value. A learned potential (PET-OMat) gave DFT its first guess."]}, "run_times": {"this_property": ["The learned potential PET-OMat, relaxations of a supercell with a vacancy (69 atoms, 1 defect position): 56 s on 16 vCPUs (AMD EPYC).", "r²SCAN relaxation in a fixed cell, 4 runs (4 k-points): from 60 s (70 atoms, 8 steps) to 89 s (69 atoms, 11 steps) on 16 vCPUs (Intel Xeon), summing to 5.2 min.", "r²SCAN single point, 9 runs: from 21 s (69 atoms, 4 k-points) to 97 s (70 atoms, 16 k-points) on 16 vCPUs (Intel Xeon), summing to 8.1 min.", "r²SCAN single point, 2 runs (14 atoms): 14 s (20 k-points) and 27 s (80 k-points) on 4 vCPUs (Intel Xeon).", "Together these used 3.8 vCPU-hours.", "Its runs, timed or not, include those on the perfect crystal, but not any shared ones behind its element's energy."]}}